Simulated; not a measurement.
{"formula": "GdCo3Ga2", "space_group": "P6/mmm", "property": "orbital make-up of the electronic states", "method": {"name": "r²SCAN, with Löwdin's projections of the states", "program": "our DFT code", "known_error": "In our tests on 61 crystals, our DFT code and VASP agreed within 0.05 eV on a centre and 1 point on a share nine times in ten, but another choice of orbitals often changes a share by 10 to 60% of itself, and typically moves a centre by 0.1 eV, or by 0.3 for an early metal's d and 0.7 for a metal's p."}, "notes": ["Our DFT code projects the states on free atoms' orbitals, made orthogonal by Löwdin's method, and our own script averages over energy, so counts and shares are approximate.", "A shell's centre is the mean energy of the middle 80% of its filled states, over all its element's atoms, and its marks are the means around their 10% and 90% points. Its count includes its share of the bonds, so a formally empty shell has one too.", "r²SCAN puts Gd's filled 4f states about 3 eV too high, and its empty ones too low.", "Energies are from the Fermi level, and states are counted down to −12 eV, or −17 for Gd 5d, Ga 4s and Ga 4p. A shell may have gaps between its marks, so its centre is a mean and needn't be a level. Weight in a distant band can pull a mark far out, and the centre too.", "Densities of states are of both spins, and are converged to about 5%, except beside narrow peaks and in dips. Those at the Fermi level are averaged over about 0.1 eV, so beside a steep edge they take in its tail.", "The rest of the states lies in shells that aren't named, such as most elements' outer s, or in no orbital, as between the atoms. Most metals' empty p shells aren't projected on, so their neighbours' counts and shares take in part of that weight.", "The d shell of Gd is wide enough to take in part of the neighbours' states, so its weight in the filled states and at the Fermi level can be too high.", "These states are calculated without spin–orbit coupling, which would split Gd 4f.", "The remaining notes are on the crystal's structure and ground state.", "r²SCAN puts the magnetic metals Cr, Fe and Co too low in energy beside many of their compounds, so one that has been made can seem unstable, most of all where that element is among its competing phases.", "A non-collinear magnetic order, of which none was calculated, may be lower.", "r²SCAN can give a metal moments that are too large, or that the real one lacks, and can choose the wrong order."], "caution": "The crystal's structure or ground state is in some doubt; see the notes after the results.", "values": {"filled_shells": {"Gd 5d": {"electrons_per_atom": 2.3, "centre_eV": -2.91, "lower_mark_eV": -7.1, "upper_mark_eV": -0.7}, "Gd 4f": {"electrons_per_atom": 7.0, "centre_eV": -5.11, "lower_mark_eV": -5.2, "upper_mark_eV": -5.0}, "Co 3d": {"electrons_per_atom": 7.8, "centre_eV": -2.34, "lower_mark_eV": -4.1, "upper_mark_eV": -0.8}, "Ga 4s": {"electrons_per_atom": 1.1, "centre_eV": -7.34, "lower_mark_eV": -9.6, "upper_mark_eV": -2.9}, "Ga 4p": {"electrons_per_atom": 2.4, "centre_eV": -3.64, "lower_mark_eV": -7.2, "upper_mark_eV": -0.9}}, "states_at_the_fermi_level_per_eV_per_atom": 0.66, "mean_states_per_eV_per_atom_in_ranges_from_the_fermi_level": {"−1.5 to 0 eV": 0.8, "−0.3 to 0 eV": 0.57, "0 to 0.3 eV": 0.74, "0 to 1.5 eV": 0.76}, "shares_at_the_fermi_level_percent": {"Co 3d": 64, "Ga 4p": 15, "Gd 5d": 9, "Ga 4s": 1, "Gd 4f": 1, "the rest": 10}, "states_at_the_fermi_level_per_eV_per_atom_of_its_element": {"Gd 5d": 0.36, "Gd 4f": 0.029, "Co 3d": 0.84, "Ga 4s": 0.02, "Ga 4p": 0.29}}, "structure": {"cell": {"a": 8.815, "c": 4}, "sites": [["Gd", "1a", 0, 0, 0], ["Gd", "2d", "1/3", "2/3", 0.5], ["Co", "3f", 0.5, 0, 0], ["Co", "6l", 0.1849, 0.3698, 0], ["Ga", "6k", 0.3077, 0, 0.5]], "relaxed_in": "r²SCAN", "starting_structure": "a calculated one from the Open Quantum Materials Database"}, "ground_state": {"method": "r²SCAN", "program": "our DFT code", "energy_above_hull_meV_per_atom": 81, "magnetic_order": "ferrimagnetic", "kind_of_order_is_decided_in_this_method": false}, "notes_on_the_results": {"notes": ["Within 1.5 eV of the Fermi level the density of states, per eV and atom and averaged over about 0.1 eV, is highest (0.97) at −1.35 eV. Within 1.5 eV of the Fermi level it is lowest (0.53) at the upper end of that range.", "The remaining notes are on the crystal's structure and ground state.", "Another structure of this formula, one built by analogy with a form of TbCo₃Ga₂, in space group P-62m, lies 17 meV per atom below the crystal.", "The magnetic order is undecided, since the lowest states are too close to rank with confidence."]}, "run_times": {"this_property": ["Our DFT code, r²SCAN single point with density of states (18 atoms, 225 k-points, 1,377-point k-mesh for the density of states, spin-polarised): 98 s on 16 vCPUs (AMD EPYC)."]}}